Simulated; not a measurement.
{"material": "amorphous Si₀.₆Zr₀.₄O₂ on InAlAs₂", "family": "amorphous insulators on silicon, germanium and other cubic channels", "design": {"channel": "InAlAs2", "host": "Si", "guest": "Zr", "share": 0.4, "nitrogen": 0}, "what": "one cell of amorphous Si₀.₆Zr₀.₄O₂", "formula": "Zr14O70Si21", "method": "Quenched from the melt with the learned potential PET-MAD, which also gave the vibrations, and relaxed with its cell in r²SCAN (our DFT code). The gap with vibrations is from one snapshot, so its difference from the gap at rest is noisy. A gap is at Γ. It passes over one filled level for every 20 anions, and up to as many empty ones that are spread over fewer than ten atoms. The optical permittivity is from r²SCAN in VASP.", "check_against_measurements": {"summary": "This method failed its check, against internal photoemission from one group on 12 channels and photoemission from seven groups on silicon. Between channels, a change in the insulator's conduction edge over the channel's valence edge was 0.68 eV off (root mean square), where 0.5 was allowed and predicting no change gives 0.70. A change of insulator was 0.69 eV off for electrons, against 0.64, and 0.87 for holes, against 0.92. Without silica, both were about twice as far off as predicting no change. Against internal photoemission, the conduction edges of insulators other than silica lay 0.5 eV too low on silicon, on average, and 0.5 eV too high on germanium. Barriers for holes were 0.7 eV too high on average, and Al₂O₃'s and HfO₂'s on silicon 0.9 to 2.3 eV too high. Nine of the alloy channels weren't compared, SiGe among them. The channel's gap, which the barrier for electrons subtracts, is unchecked, as are the density, the permittivity and the bonds.", "properties": {}}, "caveats": ["By our own rule, a cell is partly crystallised if its cations' strongest Bragg peak is over half a perfect crystal's. Glassy ones have 0.15 to 0.4 of it, and some lie between.", "The hybrid's gaps of these glasses can miss those of real films by about 2 eV either way. Silica's is 9.9 eV against a measured 8.9 (Afanas'ev and Stesmans, 2000)."], "quench_ps": 13.8, "partly_crystallised": false, "density_g_cm3": 2.947, "optical_permittivity_zz": 2.684, "gap_ev": {"r2scan": 5.387, "hse06": 6.549, "dielectric_dependent_pbe0": 8.479, "dielectric_dependent_pbe0_with_vibrations": 8.011}, "cations": {"Si": {"anions_around": 4.0, "median_bond_angstrom": 1.621}, "Zr": {"anions_around": 5.286, "median_bond_angstrom": 2.045}}, "largest_force_left_ev_angstrom": 0.024, "structure_from_learned_potential": {"lattice_angstrom": [[11.889, 0.0, 0.0], [0.0, 11.889, 0.0], [0.0, 0.0, 11.889]], "sites_fractional": [["Si", 0.9911, 0.0808, 0.4843], ["O", 0.8579, 0.5207, 0.2964], ["Si", 0.2621, 0.7102, 0.0211], ["Zr", 0.6878, 0.2928, 0.806], ["Si", 0.9885, 0.4608, 0.8213], ["O", 0.1177, 0.943, 0.0232], ["O", 0.5198, 0.5415, 0.1916], ["Zr", 0.5063, 0.8993, 0.5524], ["Zr", 0.0324, 0.8287, 0.1288], ["O", 0.1141, 0.0775, 0.4251], ["Zr", 0.0997, 0.6776, 0.8285], ["O", 0.3496, 0.4654, 0.8643], ["O", 0.3086, 0.2306, 0.4296], ["O", 0.3221, 0.8288, 0.0552], ["O", 0.8548, 0.864, 0.4006], ["O", 0.068, 0.5826, 0.4712], ["O", 0.7387, 0.5491, 0.0501], ["Si", 0.2337, 0.4062, 0.9013], ["O", 0.9358, 0.3979, 0.9276], ["O", 0.139, 0.6721, 0.6694], ["O", 0.5622, 0.491, 0.6019], ["Si", 0.8788, 0.8309, 0.8855], ["O", 0.626, 0.7567, 0.1473], ["Si", 0.8932, 0.8589, 0.5328], ["Si", 0.3169, 0.2978, 0.5477], ["O", 0.7722, 0.7776, 0.8212], ["Zr", 0.2991, 0.7772, 0.4003], ["O", 0.0077, 0.8264, 0.8267], ["O", 0.7484, 0.0662, 0.027], ["O", 0.9616, 0.9502, 0.2172], ["O", 0.4926, 0.453, 0.4008], ["O", 0.1237, 0.4993, 0.2095], ["O", 0.5646, 0.005, 0.1471], ["O", 0.5136, 0.0537, 0.6211], ["Si", 0.2422, 0.4866, 0.1476], ["O", 0.9741, 0.9655, 0.5569], ["O", 0.3178, 0.6163, 0.4004], ["Zr", 0.61, 0.3466, 0.5058], ["Si", 0.4632, 0.4428, 0.2658], ["O", 0.4093, 0.8364, 0.2561], ["O", 0.1433, 0.0894, 0.7829], ["O", 0.7858, 0.8638, 0.615], ["Si", 0.2326, 0.1864, 0.7559], ["Si", 0.6163, 0.2592, 0.2867], ["O", 0.6959, 0.3216, 0.9706], ["Si", 0.7117, 0.7826, 0.6961], ["O", 0.8686, 0.9688, 0.8672], ["O", 0.1282, 0.4812, 0.8464], ["Si", 0.8392, 0.3876, 0.31], ["O", 0.5204, 0.3257, 0.2196], ["O", 0.8605, 0.335, 0.1869], ["O", 0.2234, 0.2805, 0.8547], ["O", 0.9612, 0.1247, 0.9664], ["Zr", 0.2698, 0.0776, 0.3739], ["Zr", 0.5775, 0.8726, 0.2509], ["O", 0.963, 0.3987, 0.7044], ["O", 0.6865, 0.1832, 0.202], ["O", 0.8999, 0.8049, 0.0154], ["O", 0.2224, 0.2462, 0.6334], ["O", 0.2956, 0.6077, 0.1035], ["Zr", 0.8818, 0.3258, 0.5771], ["O", 0.9964, 0.7119, 0.2413], ["O", 0.4471, 0.2661, 0.5979], ["O", 0.3544, 0.1268, 0.7542], ["Zr", 0.0159, 0.5719, 0.3133], ["Si", 0.3953, 0.5932, 0.8383], ["O", 0.7581, 0.4613, 0.5411], ["O", 0.1568, 0.7874, 0.4823], ["O", 0.967, 0.184, 0.5673], ["O", 0.7062, 0.3539, 0.3426], ["O", 0.5868, 0.8309, 0.6868], ["Si", 0.3033, 0.8887, 0.1797], ["O", 0.1262, 0.7147, 0.0078], ["Si", 0.0824, 0.6941, 0.5469], ["Si", 0.8364, 0.0911, 0.9266], ["O", 0.9578, 0.5942, 0.8215], ["Si", 0.8681, 0.9671, 0.3111], ["O", 0.7472, 0.9754, 0.2406], ["Si", 0.6871, 0.0609, 0.1465], ["O", 0.1964, 0.8249, 0.2362], ["O", 0.9178, 0.3473, 0.4127], ["O", 0.7939, 0.1672, 0.8257], ["Zr", 0.0533, 0.0044, 0.8922], ["O", 0.2239, 0.4084, 0.0363], ["O", 0.3488, 0.9565, 0.4538], ["Zr", 0.5925, 0.6185, 0.0664], ["O", 0.4189, 0.7528, 0.5254], ["O", 0.5956, 0.8862, 0.4159], ["O", 0.7199, 0.2682, 0.6161], ["O", 0.2882, 0.6772, 0.8866], ["O", 0.4989, 0.6204, 0.9222], ["O", 0.2971, 0.021, 0.2122], ["O", 0.5716, 0.2119, 0.4044], ["Si", 0.6915, 0.5229, 0.6455], ["O", 0.7143, 0.4569, 0.7617], ["O", 0.5466, 0.2166, 0.7835], ["Si", 0.4694, 0.1593, 0.6894], ["O", 0.9558, 0.7434, 0.5633], ["O", 0.8941, 0.0792, 0.3845], ["O", 0.3318, 0.4317, 0.2328], ["Zr", 0.8149, 0.4048, 0.0415], ["O", 0.7138, 0.6546, 0.6495], ["O", 0.31, 0.4316, 0.5517], ["Zr", 0.408, 0.5673, 0.538], ["O", 0.4, 0.6098, 0.7062]]}, "structure_after_r2scan": {"lattice_angstrom": [[12.057, -0.101, -0.237], [-0.101, 12.155, -0.014], [-0.237, -0.014, 11.491]], "sites_fractional": [["Si", 0.9877, 0.0861, 0.4849], ["O", 0.8546, 0.4978, 0.24], ["Si", 0.2574, 0.707, 0.0223], ["Zr", 0.7051, 0.2925, 0.8109], ["Si", 0.9828, 0.4652, 0.8251], ["O", 0.1192, 0.9329, 0.0309], ["O", 0.52, 0.5538, 0.1834], ["Zr", 0.499, 0.8978, 0.5524], ["Zr", 0.0327, 0.8196, 0.1383], ["O", 0.1096, 0.0732, 0.4322], ["Zr", 0.0881, 0.6814, 0.8283], ["O", 0.3383, 0.4682, 0.8626], ["O", 0.3151, 0.2108, 0.4297], ["O", 0.3181, 0.8254, 0.0492], ["O", 0.8476, 0.8708, 0.402], ["O", 0.0497, 0.5871, 0.4776], ["O", 0.7307, 0.5566, 0.036], ["Si", 0.2244, 0.411, 0.9018], ["O", 0.9341, 0.4098, 0.9383], ["O", 0.1392, 0.6812, 0.6712], ["O", 0.5627, 0.4866, 0.6128], ["Si", 0.8779, 0.8373, 0.8879], ["O", 0.6294, 0.7611, 0.1527], ["Si", 0.8904, 0.8675, 0.5382], ["Si", 0.3271, 0.2839, 0.5479], ["O", 0.768, 0.7818, 0.8285], ["Zr", 0.298, 0.7669, 0.395], ["O", 0.0015, 0.8286, 0.8263], ["O", 0.7543, 0.0747, 0.0233], ["O", 0.9617, 0.9391, 0.222], ["O", 0.5072, 0.4634, 0.3962], ["O", 0.1325, 0.4955, 0.2255], ["O", 0.5659, 0.9965, 0.1265], ["O", 0.4891, 0.044, 0.636], ["Si", 0.2447, 0.4891, 0.1557], ["O", 0.9625, 0.9791, 0.5669], ["O", 0.3043, 0.6076, 0.4011], ["Zr", 0.6083, 0.3498, 0.5095], ["Si", 0.4749, 0.4515, 0.2567], ["O", 0.4083, 0.8367, 0.254], ["O", 0.1578, 0.086, 0.7927], ["O", 0.7855, 0.8599, 0.6192], ["Si", 0.2396, 0.1883, 0.7675], ["Si", 0.6152, 0.2629, 0.2807], ["O", 0.7041, 0.3277, 0.9771], ["Si", 0.709, 0.7809, 0.6971], ["O", 0.872, 0.9725, 0.8699], ["O", 0.1203, 0.4862, 0.8473], ["Si", 0.8419, 0.3736, 0.2949], ["O", 0.5375, 0.3441, 0.2056], ["O", 0.8559, 0.3032, 0.1796], ["O", 0.2103, 0.2873, 0.8558], ["O", 0.9758, 0.1163, 0.9793], ["Zr", 0.2618, 0.0638, 0.3781], ["Zr", 0.5742, 0.8778, 0.247], ["O", 0.9575, 0.3959, 0.7079], ["O", 0.6681, 0.1756, 0.1993], ["O", 0.9011, 0.8043, 0.0203], ["O", 0.234, 0.2356, 0.6349], ["O", 0.2911, 0.6106, 0.1121], ["Zr", 0.8808, 0.3336, 0.5697], ["O", 0.9995, 0.6944, 0.244], ["O", 0.4547, 0.2584, 0.6076], ["O", 0.3665, 0.1497, 0.7871], ["Zr", 0.0094, 0.5529, 0.3134], ["Si", 0.3815, 0.5933, 0.8339], ["O", 0.7535, 0.4662, 0.54], ["O", 0.1576, 0.7829, 0.4736], ["O", 0.9655, 0.1969, 0.5559], ["O", 0.7183, 0.3405, 0.3464], ["O", 0.5867, 0.8282, 0.6862], ["Si", 0.3014, 0.8871, 0.1754], ["O", 0.1227, 0.7117, 0.0102], ["Si", 0.0788, 0.7016, 0.5444], ["Si", 0.8501, 0.0946, 0.9314], ["O", 0.9508, 0.5942, 0.8133], ["Si", 0.8655, 0.9675, 0.3071], ["O", 0.7462, 0.9777, 0.2333], ["Si", 0.6836, 0.0603, 0.1369], ["O", 0.1991, 0.8205, 0.2346], ["O", 0.9298, 0.3791, 0.4047], ["O", 0.8192, 0.1786, 0.8298], ["Zr", 0.06, 0.002, 0.8971], ["O", 0.2177, 0.4141, 0.0408], ["O", 0.3398, 0.9429, 0.4577], ["Zr", 0.5944, 0.6293, 0.0582], ["O", 0.4313, 0.744, 0.51], ["O", 0.5906, 0.9068, 0.4174], ["O", 0.7267, 0.272, 0.6111], ["O", 0.2781, 0.6726, 0.8846], ["O", 0.4891, 0.6256, 0.915], ["O", 0.2936, 0.0153, 0.2108], ["O", 0.5589, 0.2267, 0.3984], ["Si", 0.6929, 0.5235, 0.6509], ["O", 0.7256, 0.4562, 0.7672], ["O", 0.5742, 0.1993, 0.7879], ["Si", 0.4733, 0.1556, 0.7056], ["O", 0.9612, 0.7598, 0.5653], ["O", 0.8941, 0.0813, 0.3765], ["O", 0.3433, 0.4334, 0.2318], ["Zr", 0.817, 0.4199, 0.0534], ["O", 0.7106, 0.654, 0.6535], ["O", 0.3256, 0.4146, 0.5385], ["Zr", 0.4086, 0.5597, 0.5312], ["O", 0.3851, 0.6075, 0.6969]]}, "run_times": ["r²SCAN and HSE06 on the channel's crystal in our DFT code (8 atoms): 322 s on 16 vCPUs (Intel Xeon).", "melt, quench and vibrations of the glass with PET-MAD, 6 runs (105 atoms): 914 to 1,838 s each on 4 vCPUs (AMD EPYC, Intel Xeon).", "r²SCAN relaxation of the glass in our DFT code, 6 runs (105 atoms): 167 to 313 s each on 16 vCPUs (AMD EPYC).", "levels of the glass in our DFT code, once with HSE06 and twice with dielectric-dependent PBE0, 6 runs (105 atoms): 193 to 270 s each on 16 vCPUs (AMD EPYC).", "melt and quench of the insulator on the channel with PET-MAD, 10 runs (250 atoms): 1,016 to 1,370 s each on 16 vCPUs (AMD EPYC).", "r²SCAN relaxation of the stack in our DFT code, 10 runs (250 atoms): 243 to 719 s each on 16 vCPUs (AMD EPYC, Intel Xeon)."]}